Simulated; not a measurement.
{"formula": "LiCa2PaTe4", "space_group": "P2/m", "property": "magnetic ground state among collinear orders", "method": {"name": "r²SCAN+rVV10", "program": "dft", "known_error": "On compounds of Ce, Yb and the actinides in our tests, it told rightly whether a magnet has a net moment or is an antiferromagnet in 29 of 41, and gave moments to 30 of 43 that have no magnetic order. Its competing phases and elements may have used any of our builds. Put on one zero, their energies agreed within 0.13 meV per atom in nine of ten, but about one magnetic run in fifty ended in another state."}, "notes": ["The moments are spins alone, and a site's is that within a sphere whose radius is about 0.4 of its atom's shortest bond.", "The values with spin–orbit coupling rest on a further run, with no atom moved and the spins started along c. All the others leave it out.", "Few compounds of Pa have been made, so a missing competing phase is likelier than usual.", "A partly filled 5f shell has several states in r²SCAN, and a calculation can end in one that is up to 0.1 eV per atom above the lowest, with another gap and another ranking of the magnetic orders. In our tests, r²SCAN's volumes for metals with moments on uranium, plutonium or americium ran from 6% too small to 15% too large.", "DFT can miss strong correlation in the 5f bands of protactinium, so the real states at the Fermi level may be quite different.", "r²SCAN+rVV10 can give a metal moments that are too large, or that the real one lacks, and can choose the wrong order."], "caution": "Some of these results are doubtful; see the notes after them.", "values": {"magnetic_order": "antiferromagnetic", "kind_of_order_is_decided_in_this_method": true, "net_moment_μB_per_formula_unit": 0.0, "site_moments_μB": {"Pa": [1.5, -1.5]}, "with_spin_orbit": {"sizes_of_spin_moments_μB": {"Pa": 1.38}}, "without_it_on_the_same_k_points": {"sizes_of_spin_moments_μB": {"Pa": 1.5}}, "list_of_orders": [{"order": "the ground state's order (spins opposed in none of the Pa–Pa pairs at 4.36 Å, all at 7.69 Å and none at 7.73 Å)", "energy_meV_per_magnetic_atom": -9.3}, {"order": "spins opposed in none of the Pa–Pa pairs at 4.36 Å, half at 7.69 Å and none at 7.73 Å", "energy_meV_per_magnetic_atom": -4.4}, {"order": "spins opposed in none of the Pa–Pa pairs at 4.36 Å, none at 7.69 Å and all at 7.73 Å", "energy_meV_per_magnetic_atom": -3.6}, {"order": "spins opposed in none of the Pa–Pa pairs at 4.36 Å, none at 7.69 Å and half at 7.73 Å", "energy_meV_per_magnetic_atom": -1.1}, {"order": "parallel spins", "energy_meV_per_magnetic_atom": 0}, {"order": "spins opposed in all of the Pa–Pa pairs at 4.36 Å, none at 7.69 Å and none at 7.73 Å", "energy_meV_per_magnetic_atom": 54}]}, "structure": {"cell": {"a": 7.728, "b": 4.365, "c": 7.69, "beta": 108.46}, "sites": [["Li", "1a", 0, 0, 0], ["Ca", "1e", 0.5, 0.5, 0], ["Ca", "1g", 0.5, 0, 0.5], ["Pa", "1f", 0, 0.5, 0.5], ["Te", "2m", 0.2477, 0, 0.7555], ["Te", "2n", 0.2431, 0.5, 0.2455]], "relaxed_in": "r²SCAN+rVV10", "starting_structure": "a calculated one from the Alexandria database"}, "ground_state": {"method": "r²SCAN+rVV10", "program": "dft", "energy_above_hull_meV_per_atom": 56}, "notes_on_the_results": {"notes": ["By their coarse meshes of k-points, the list's energies can be several meV off.", "The moments on protactinium are the spins alone, without the orbital moment, which opposes the spin and is usually as large or larger. The real moments on protactinium, and their order, may be quite different, and in many such metals they vanish.", "Spins are parallel out to 4.36 Å, and opposed in all of the Pa–Pa pairs at 7.69 Å and in none at 7.73 Å. The spins form alternating (001) layers, 7.3 Å apart.", "This is the lowest state found from 11 collinear starts. The list's distances and energies, per Pa, are from rougher runs with fewer k-points, on the structure relaxed from parallel spins. With the full k-points, and relaxed only where that promised a gain, this state lies 13.0 meV per Pa below parallel spins. Relaxing this order promised next to no gain, so its structure is the one to which the parallel start relaxed. The list leaves out further states, from +6.8 up.", "Spin–orbit coupling takes the ground state's density of states at the Fermi level from 0.22 to 0.32 per eV per atom."]}}